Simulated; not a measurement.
{"formula": "CrPSe3", "space_group": "P-1", "property": "band gap", "method": {"name": "HSE06, without phonons or spin–orbit coupling", "program": "dft", "known_error": "In our tests on 44 magnetic insulators of 3d metals, HSE06 missed the measured gap, mostly an edge of absorption, by 0.7 eV on average, and was usually too wide."}, "notes": ["The least direct gap is taken within one spin.", "HSE06's band edges were sought on its k-mesh, at points where the ground state's bands lie at or near their edges, and where its own levels pointed to a narrower gap. So a place that symmetry doesn't fix is usually taken from those bands, and is only rough.", "HSE06 can open a false gap in a magnetic chalcogenide, pnictide or intermetallic compound of V, Cr, Fe, Co or Ni that is really a metal, or make a real gap far too wide: in one of our tests three times the measured one.", "Coordinates of k are in the reciprocal axes of the conventional cell.", "The remaining notes are on the crystal's structure and ground state.", "r²SCAN+rVV10 can choose the wrong magnetic order, or give one to a crystal that really has none."], "caution": "The crystal's structure or ground state is in some doubt; see the notes after the results.", "values": {"band_gap_eV": 0.79, "gap_type": "indirect", "valence_top_at": "near k = (0, 0.22, 0.19)", "conduction_bottom_at": "near k = (−0.4, 0.39, 0.42)", "least_direct_gap_eV": 0.85, "least_direct_gap_at": "near k = (0.47, 0.16, 0.45)"}, "structure": {"cell": {"a": 6.213, "b": 7.341, "c": 9.872, "alpha": 80, "beta": 89.11, "gamma": 88.53}, "sites": [["Cr", "2i", 0.2427, 0.0675, 0.4084], ["Cr", "2i", 0.243, 0.4003, 0.0775], ["P", "2i", 0.2425, 0.9354, 0.8383], ["P", "2i", 0.2552, 0.6967, 0.7238], ["Se", "2i", 0.0724, 0.7132, 0.0333], ["Se", "2i", 0.0761, 0.1208, 0.6287], ["Se", "2i", 0.079, 0.3848, 0.3171], ["Se", "2i", 0.3791, 0.0629, 0.1615], ["Se", "2i", 0.4313, 0.4452, 0.8367], ["Se", "2i", 0.4319, 0.7617, 0.5208]], "relaxed_in": "r²SCAN+rVV10", "starting_structure": "a calculated one from the Open Quantum Materials Database"}, "ground_state": {"method": "r²SCAN+rVV10", "program": "dft", "energy_above_hull_meV_per_atom": 24, "band_gap_eV": 0.32, "magnetic_order": "ferromagnetic"}, "notes_on_the_results": {"notes": ["Both edges belong to the majority spin.", "The remaining notes are on the crystal's structure and ground state.", "The crystal's relaxation began in space group R-3 with 10 atoms in the primitive cell, and didn't keep that symmetry.", "The gap depends on the magnetic order: on the k-points of the final runs in r²SCAN+rVV10, an order with opposed spins at +18.6 meV per Cr has a gap about 0.5 eV wider than the given order's."]}, "run_times": {"this_property": ["HSE06 single point with band energies, 2 runs (20 atoms, 18 k-points, bands at 14 k-points, spin-polarised): 3.0 to 3.4 min each on 16 vCPUs (Intel Xeon).", "PBEsol+U single point, 6 runs (20 atoms, 8 k-points, spin-polarised): 21 to 25 s each on 4 vCPUs (Intel Xeon), summing to 2.3 min.", "PBEsol+U search for the lowest filling of the orbitals (20 atoms, 8 k-points, spin-polarised, light settings): 44 s on 4 vCPUs (Intel Xeon).", "Together these used 1.9 vCPU-hours."]}}